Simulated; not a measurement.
{"material": "amorphous SiO₂/largely crystalline HfO₂ with an oxide layer of 50% Be and 50% Ho, at 10.9×10¹⁴ cations/cm²", "family": "thinner and thicker dipole layers between amorphous silica and largely crystalline hafnia", "design": {"dopant": "Ho", "codopant": "Be", "share": 50, "cations": 12}, "added_cations_1e14_per_cm2": {"Be": 5.44, "Ho": 5.44}, "method": "Learned potentials made this structure. NEP89 quenched the two films, and PET-MAD relaxed them, and then, with every mass set to 25 u, melted the middle of the stack at 5000 K, held it at 3200 K for 4.5 ps, cooled it to 1400 K in 9 ps and then to 100 K, and relaxed it. r²SCAN in our DFT code at 500 eV (PAW, Γ point, dipole correction) then relaxed it for up to 12 steps, towards 0.12 eV/Å. Atoms tagged 0 stayed where the potentials put them, and those tagged 2 moved as one body. The undoped stacks' and crystalline oxides' values were calculated beforehand in our DFT code, with the same PAW files. A threshold shift is the vacuum step of a blank, which is the same stack with a layer of HfO₂, less this stack's. The learned potential is poor for open 4f shells, so it melted Y in place of Ho, and only the DFT relaxation tells the two apart. There Ho is trivalent, with its 4f electrons held in the core, so their levels are left out of the gap. The blank's layer has as many cations as this one. What HSE06 adds to the blank is taken from a blank with eight. No cell was tested for whether bonds still join the silica to the hafnia.", "check_against_measurements": "At this dose the method failed its check. With La, Al and Y, mean shifts from the blank were 0.37 V off, where predicting no shift gives 0.29, though the three came out in the measured order. From the stack with no layer, which wasn't the check's zero, they were 0.20 V off. The measured values were interpolated or scaled from other doses, and the other elements and quantities are unchecked at this one. No measured shift was compared for Be. No measured shift was compared for Ho.", "limits": "There is no silicon channel, gate metal or fixed charge, and the layer was put at the interface by hand. The potentials have no explicit long-range electrostatics. PET-MAD's energies favour large dipoles more than r²SCAN's do, so it probably exaggerates differences between layers. The slab's free faces can set its gap. The melt's height is fixed by an assumed volume for each oxide, which the added thickness mostly repeats.", "note": "This is one small glass. Its step scatters from glass to glass by 0.6 to 1.2 V, depending on the layer, so only the mean of many is a prediction. A state's shares are as our DFT code divides it among the atoms, and another division would give other shares.", "caution": "Some of these results are doubtful; see the notes after them.", "zero_of_the_shifts": "The blank only adds HfO₂ to HfO₂, which should shift nothing, yet its vacuum step lies 0.41 ± 0.05 V from that of the stack with no layer, for an unknown cause. So the zero of these shifts is unsure by about that much, and those from the blank were mostly more negative than the measured ones. This layer's mean shift is negative from the blank and positive from the stack with no layer, so the calculation doesn't show which way it moves a threshold.", "threshold_shift_of_all_cells_V": {"mean": -0.375, "standard_error": 0.075, "cells": 128, "mean_from_the_stack_with_no_layer": 0.035}, "r2SCAN": {"vacuum_step_hafnia_less_silica_eV": -1.121, "slab_gap_eV": 4.477, "highest_filled_state_shares": {"Si": 0.0, "O": 0.95, "Hf": 0.04, "Be": 0.0, "Ho": 0.0}, "lowest_empty_state_shares": {"Si": 0.0, "O": 0.4, "Hf": 0.59, "Be": 0.0, "Ho": 0.0}, "threshold_shift_V": -0.142, "largest_force_left_eV_per_angstrom": 0.051, "dopants": {"Be": {"effective_coordination_number": 3.22, "oxygen_bond_angstrom": 1.564, "share_of_its_oxygens_on_Si": 0.53, "share_of_its_oxygens_on_Hf": 0.4}, "Ho": {"effective_coordination_number": 4.85, "oxygen_bond_angstrom": 2.21, "share_of_its_oxygens_on_Si": 0.69, "share_of_its_oxygens_on_Hf": 0.38}}, "Si_O_Si_bridges": 35, "oxygens_on_one_Si": 26, "O_O_bonds": 0}, "structure_from_the_learned_potentials": {"cell_angstrom": [10.5, 10.5, 30.0], "elements": "Si Si O O Si O Si O Si Si O O O O O O Si O O Si O O Si O O O O O Si O O O O Si O O Si Si O O Si O Si Si O O Si Si O O O O O O Si O O O O O O O Si O O Si O Si Si O O Si O O O Hf Hf O Hf Hf O Hf Hf O O O O O O Hf O O O O O O O O O Hf Hf O O O Hf Hf O O O Hf O O O O Hf O Hf O O Hf Hf O Hf Hf Hf Hf O O O O O Hf O Hf O O O O O Hf O O O Hf O Be Be O O Be O Be Be Be O Ho Ho O O O Ho O O O O O O Ho Ho O Ho", "tags": "101011110001111000100001101100000001100111100011101010011100011000010001112212221112122122111221222121121112122221211122121121211122221121211122111111111111111111111111111", "positions_angstrom": [[0.384, 2.356, 12.496], [3.743, 7.962, 6.504], [6.24, 6.556, 17.406], [6.683, 7.696, 8.399], [0.886, 8.234, 14.785], [1.205, 7.718, 9.895], [8.396, 3.842, 12.945], [2.73, 5.638, 9.582], [7.82, 4.75, 7.557], [2.595, 2.684, 7.834], [5.491, 1.182, 6.671], [4.593, 7.081, 13.206], [2.86, 4.705, 14.274], [7.537, 8.778, 16.819], [6.189, 9.748, 10.536], [7.615, 5.301, 9.076], [2.109, 6.927, 8.814], [10.08, 1.79, 8.67], [8.07, 7.534, 12.557], [6.416, 6.373, 9.284], [4.412, 10.348, 8.633], [3.906, 3.559, 8.153], [4.159, 0.345, 7.096], [7.026, 4.131, 12.237], [8.48, 9.887, 13.529], [9.396, 4.462, 7.394], [0.687, 0.928, 18.71], [4.502, 1.121, 11.064], [6.806, 7.455, 6.788], [1.114, 6.364, 7.682], [6.284, 1.548, 9.167], [2.072, 2.208, 9.27], [2.573, 7.153, 5.652], [4.028, 4.717, 9.274], [5.128, 5.672, 8.621], [0.726, 1.384, 11.255], [10.49, 8.785, 9.699], [6.64, 1.864, 7.602], [7.368, 5.939, 6.532], [3.778, 2.662, 12.844], [3.892, 8.222, 14.111], [2.297, 8.423, 13.976], [7.581, 7.141, 16.601], [9.496, 8.738, 6.86], [3.752, 9.564, 6.204], [1.523, 3.654, 7.16], [8.765, 3.134, 15.899], [0.779, 1.262, 9.648], [4.327, 3.978, 10.714], [0.493, 5.216, 5.464], [6.015, 6.582, 10.84], [6.892, 3.44, 7.325], [0.682, 1.716, 13.946], [9.544, 8.254, 8.421], [1.056, 6.641, 6.09], [9.406, 2.9, 12.113], [9.698, 8.986, 11.121], [0.794, 10.165, 9.364], [3.296, 7.754, 8.069], [2.926, 1.389, 6.943], [8.011, 1.134, 7.204], [0.904, 6.815, 15.612], [3.64, 1.669, 16.993], [10.473, 7.84, 5.907], [5.292, 7.533, 6.172], [9.605, 1.288, 7.176], [10.063, 10.273, 6.794], [5.349, 0.412, 9.86], [0.107, 3.94, 6.456], [7.954, 8.522, 6.317], [10.096, 2.412, 6.068], [9.195, 8.726, 12.666], [6.985, 0.711, 17.884], [3.407, 0.823, 15.576], [1.91, 4.106, 22.719], [8.629, 0.605, 24.1], [1.864, 2.579, 19.196], [4.628, 7.61, 22.525], [3.382, 0.607, 24.11], [6.043, 2.356, 23.0], [8.711, 6.407, 17.497], [1.823, 7.715, 20.211], [9.66, 3.959, 20.38], [9.88, 4.109, 22.514], [8.64, 2.077, 20.114], [9.879, 0.608, 22.518], [4.678, 2.36, 24.476], [8.632, 9.755, 19.864], [4.628, 0.611, 22.522], [0.796, 5.857, 23.0], [5.908, 9.904, 20.673], [5.825, 5.56, 20.793], [3.238, 2.215, 20.697], [9.877, 7.608, 22.515], [1.909, 7.609, 22.72], [6.085, 1.413, 14.823], [9.927, 2.36, 24.474], [7.487, 9.358, 24.524], [7.486, 5.853, 24.529], [6.736, 9.428, 18.888], [6.043, 9.357, 23.002], [3.314, 4.04, 18.9], [8.29, 4.101, 18.867], [2.236, 2.357, 24.536], [9.236, 7.836, 20.489], [10.045, 0.577, 20.303], [3.796, 0.955, 18.428], [2.237, 9.358, 24.535], [0.574, 2.406, 20.896], [3.381, 7.607, 24.112], [7.158, 0.607, 22.709], [4.628, 4.114, 22.525], [1.908, 0.607, 22.722], [2.544, 7.027, 18.471], [0.796, 2.357, 23.004], [3.965, 5.294, 16.698], [4.47, 1.033, 13.895], [5.906, 2.362, 20.584], [9.928, 9.353, 24.475], [8.632, 7.603, 24.101], [7.08, 2.484, 18.801], [7.485, 2.354, 24.523], [4.141, 0.321, 20.425], [7.118, 5.726, 19.201], [0.795, 9.356, 23.003], [4.239, 7.231, 17.394], [7.159, 4.107, 22.71], [0.436, 9.23, 20.939], [0.44, 9.457, 15.688], [10.364, 7.952, 13.53], [7.155, 7.605, 22.716], [3.381, 4.107, 24.111], [9.927, 5.854, 24.472], [8.631, 4.104, 24.099], [5.743, 4.149, 18.677], [4.942, 8.777, 18.386], [4.678, 5.858, 24.486], [4.212, 8.108, 15.663], [2.235, 5.858, 24.531], [4.598, 3.884, 20.438], [1.031, 6.026, 20.958], [10.032, 4.163, 16.031], [4.68, 9.36, 24.481], [6.041, 5.855, 23.008], [4.636, 9.58, 13.467], [5.993, 3.079, 15.665], [4.088, 2.541, 11.278], [5.384, 4.164, 14.683], [8.773, 5.817, 20.556], [2.651, 3.619, 13.242], [7.316, 3.221, 16.646], [8.298, 6.52, 13.726], [4.395, 4.158, 17.698], [4.075, 4.724, 15.285], [2.186, 2.413, 17.075], [7.774, 0.098, 15.579], [0.62, 5.058, 14.328], [9.257, 1.597, 16.244], [9.151, 5.262, 13.34], [8.269, 3.061, 14.359], [0.351, 5.975, 17.684], [3.003, 9.308, 20.582], [0.522, 4.113, 18.92], [1.297, 3.736, 12.55], [0.084, 7.628, 19.065], [4.783, 2.781, 16.781], [7.385, 7.672, 19.63], [0.826, 1.015, 16.016], [5.185, 4.971, 12.616], [7.644, 6.795, 15.043], [6.121, 8.364, 12.035]]}, "structure_after_r2SCAN": {"cell_angstrom": [10.5, 10.5, 30.0], "elements": "Si Si O O Si O Si O Si Si O O O O O O Si O O Si O O Si O O O O O Si O O O O Si O O Si Si O O Si O Si Si O O Si Si O O O O O O Si O O O O O O O Si O O Si O Si Si O O Si O O O Hf Hf O Hf Hf O Hf Hf O O O O O O Hf O O O O O O O O O Hf Hf O O O Hf Hf O O O Hf O O O O Hf O Hf O O Hf Hf O Hf Hf Hf Hf O O O O O Hf O Hf O O O O O Hf O O O Hf O Be Be O O Be O Be Be Be O Ho Ho O O O Ho O O O O O O Ho Ho O Ho", "tags": "101011110001111000100001101100000001100111100011101010011100011000010001112212221112122122111221222121121112122221211122121121211122221121211122111111111111111111111111111", "positions_angstrom": [[0.271, 2.28, 12.382], [3.743, 7.962, 6.504], [6.282, 6.775, 16.996], [6.683, 7.696, 8.399], [0.96, 8.318, 14.536], [1.22, 7.728, 9.893], [8.356, 3.779, 12.635], [2.733, 5.642, 9.589], [7.82, 4.75, 7.557], [2.595, 2.684, 7.834], [5.491, 1.182, 6.671], [4.628, 7.131, 13.073], [2.85, 4.897, 13.93], [7.542, 8.981, 16.352], [6.209, 9.716, 10.502], [7.615, 5.301, 9.076], [2.109, 6.927, 8.814], [10.08, 1.79, 8.67], [8.219, 7.466, 12.135], [6.416, 6.373, 9.284], [4.412, 10.348, 8.633], [3.906, 3.559, 8.153], [4.159, 0.345, 7.096], [6.954, 4.047, 11.993], [8.213, 9.798, 13.241], [9.396, 4.462, 7.394], [0.719, 1.139, 18.291], [4.559, 1.122, 11.089], [6.806, 7.455, 6.788], [1.114, 6.364, 7.682], [6.284, 1.548, 9.167], [2.072, 2.208, 9.27], [2.573, 7.153, 5.652], [4.028, 4.717, 9.274], [5.128, 5.672, 8.621], [0.757, 1.289, 11.202], [10.547, 8.824, 9.631], [6.64, 1.864, 7.602], [7.368, 5.939, 6.532], [3.628, 2.688, 12.692], [3.824, 8.302, 13.818], [2.245, 8.44, 13.517], [7.605, 7.342, 16.15], [9.496, 8.738, 6.86], [3.752, 9.564, 6.204], [1.523, 3.654, 7.16], [8.791, 3.235, 15.579], [0.798, 1.23, 9.603], [4.334, 3.956, 10.662], [0.493, 5.216, 5.464], [6.013, 6.616, 10.827], [6.892, 3.44, 7.325], [0.42, 1.582, 13.806], [9.544, 8.254, 8.421], [1.056, 6.641, 6.09], [9.355, 2.832, 11.79], [9.788, 9.172, 11.02], [0.89, 10.158, 9.216], [3.296, 7.754, 8.069], [2.926, 1.389, 6.943], [8.011, 1.134, 7.204], [1.038, 6.898, 15.346], [3.619, 1.858, 16.591], [10.473, 7.84, 5.907], [5.292, 7.533, 6.172], [9.605, 1.288, 7.176], [10.063, 10.273, 6.794], [5.376, 0.388, 9.854], [0.107, 3.94, 6.456], [7.954, 8.522, 6.317], [10.096, 2.412, 6.068], [9.172, 8.747, 12.464], [6.933, 0.91, 17.485], [3.4, 0.944, 15.237], [1.975, 4.362, 22.284], [8.694, 0.861, 23.666], [1.927, 2.803, 18.788], [4.693, 7.867, 22.091], [3.448, 0.864, 23.676], [6.108, 2.613, 22.565], [8.782, 6.642, 17.008], [1.873, 7.988, 19.819], [9.702, 4.175, 19.945], [9.945, 4.366, 22.08], [8.678, 2.3, 19.687], [9.944, 0.864, 22.084], [4.744, 2.617, 24.042], [8.667, 9.989, 19.446], [4.693, 0.867, 22.088], [0.861, 6.114, 22.566], [5.959, 10.121, 20.264], [5.887, 5.804, 20.354], [3.288, 2.464, 20.308], [9.942, 7.865, 22.081], [1.974, 7.866, 22.286], [6.041, 1.554, 14.49], [9.992, 2.616, 24.04], [7.552, 9.614, 24.09], [7.551, 6.109, 24.095], [6.759, 9.625, 18.481], [6.108, 9.614, 22.568], [3.347, 4.276, 18.507], [8.333, 4.313, 18.434], [2.301, 2.614, 24.101], [9.291, 8.075, 20.061], [10.071, 0.806, 19.891], [3.705, 1.186, 18.056], [2.302, 9.614, 24.1], [0.624, 2.634, 20.464], [3.446, 7.864, 23.678], [7.223, 0.863, 22.274], [4.694, 4.371, 22.09], [1.973, 0.864, 22.288], [2.585, 7.207, 18.135], [0.861, 2.613, 22.569], [3.995, 5.496, 16.339], [4.465, 1.067, 13.545], [5.948, 2.587, 20.169], [9.993, 9.61, 24.04], [8.697, 7.86, 23.667], [7.112, 2.692, 18.385], [7.55, 2.611, 24.089], [4.2, 0.571, 20.025], [7.175, 5.944, 18.761], [0.86, 9.613, 22.569], [4.255, 7.421, 17.059], [7.224, 4.364, 22.275], [0.486, 9.493, 20.511], [0.648, 9.532, 15.486], [10.275, 8.014, 13.434], [7.22, 7.862, 22.282], [3.446, 4.363, 23.677], [9.992, 6.111, 24.037], [8.696, 4.361, 23.665], [5.783, 4.366, 18.261], [4.96, 8.999, 18.002], [4.743, 6.114, 24.052], [3.972, 8.333, 15.398], [2.3, 6.114, 24.097], [4.649, 4.118, 20.022], [1.063, 6.29, 20.521], [10.027, 4.286, 15.652], [4.745, 9.616, 24.046], [6.106, 6.111, 22.573], [4.636, 9.612, 13.212], [5.97, 3.209, 15.325], [4.047, 2.542, 11.196], [5.378, 4.317, 14.395], [8.856, 6.05, 20.078], [2.575, 3.701, 13.06], [7.315, 3.391, 16.264], [8.304, 6.498, 13.346], [4.432, 4.353, 17.311], [4.057, 4.912, 14.943], [2.188, 2.65, 16.648], [7.734, 0.353, 15.233], [0.579, 5.229, 14.018], [9.242, 1.731, 16.086], [9.106, 5.202, 13.047], [8.311, 2.962, 14.049], [0.41, 6.216, 17.368], [3.058, 9.573, 20.206], [0.563, 4.325, 18.506], [1.164, 3.666, 12.501], [0.138, 7.918, 18.636], [4.79, 2.947, 16.445], [7.457, 7.886, 19.186], [0.798, 1.09, 15.893], [5.188, 5.073, 12.403], [7.571, 6.935, 14.592], [6.255, 8.403, 12.057]]}, "notes_on_the_results": {"known_limit": "Where our DFT code holds a lanthanide's 4f shell in the core, it uses pslibrary's PAW files with an added f projector. That projector was set by agreement with VASP, so a repeat in VASP isn't wholly independent. "}, "run_times": ["melt and quench of 2 cells with the learned potential PET-MAD, 64 runs (171 atoms): 2,297 to 5,352 s each on 4 vCPUs (AMD EPYC, Intel Xeon).", "r²SCAN relaxation in our DFT code, 128 runs (171 atoms): 134 to 730 s each on 16 vCPUs (AMD EPYC, Intel Xeon).", "HSE06 single point in our DFT code, 4 runs (171 atoms): 404 to 484 s each on 16 vCPUs (AMD EPYC)."]}